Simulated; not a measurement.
{"material": "HfO2 with Ba on 3.12% of the cation sites and compensating vacancies on 1.56% of the O sites, as a (001) film at +2% biaxial strain", "wanted": "its permittivity, stiffness and piezoelectric constants", "series": ["Fluorite oxides with 1 Ba on cation sites and 1 anion vacancy, in a cell of 32 formula units, as a (001) film at +2% strain: the host changes", "HfO2 with 1 X on cation sites and 1 anion vacancy, in a cell of 32 formula units, as a (001) film at +2% strain: the element X changes", "HfO2 with 1 Ba on cation sites and 1 anion vacancy, in a cell of 32 formula units, as a (001) film: the strain changes", "HfO2 with n Ba on cation sites and n anion vacancies, in a cell of 32 formula units, as a (001) film at +2% strain: the number n changes"], "method": "Plane-wave PAW DFT in our DFT code, at 0 K, in a neutral periodic cell of 32 formula units, Hf31BaO63, with a smooth cutoff centred at 570 eV (510 in HSE06). Structures were searched with the learned potential PET-MAD, and relaxed on the forces of r²SCAN+rVV10. The cations are in one fixed quasi-random arrangement. Vacancies and guest anions are on the lowest sites that a search of each stress-free phase found. The search for the tetragonal phase leans against forms in which Hf and Zr lose their eighth bond, so such a form can lie lower. The film is a bulk cell with no surfaces, whose plane is held at this strain from the same composition's stress-free polar phase (positive is tensile). It can stretch and shear out of that plane. The other phases are clamped to that plane, each in the lowest of the orientations that fit it best. One that wasn't found may last in an orientation that fits less well. Values in r²SCAN, PBEsol and LDA are each relaxed again in that functional, on its own lattice. Gaps are between the last filled and the first empty level on four k-points that include Γ, after a search for lower electronic states, and HSE06's are on the r²SCAN+rVV10 structures. Optical permittivities and Born charges are by perturbation theory, on k-points that our DFT code refines. The ions' harmonic response, the stiffness and the Berry phases are by finite differences on the k-point (¼, ¼, ¼).", "definitions": "Permittivities are relative and at fixed strain, stiffnesses are at fixed field, and piezoelectric constants are the proper ones. All are those of one domain, with no part from moving walls, hopping defects or a change of phase. Axes 1, 2 and 3 are x, y and z, which lie along or near each cell's a, b and c. In the polar phase a is the long axis, and c points along the polarisation as counted from the fluorite structure. The tetragonal phase has a cell like the fluorite's, and its fourfold axis is that of its largest shift, which is usually a. d33f is along the normal of the film, with the plane across it clamped. A mean is a third of the trace. Stiffnesses are the slopes of the stress in the strained state, and C13 is that of σ3. The effective polar frequency is that at which one vibration with all the Born charges' strength would give the ions' part of the permittivity. The shifts are means along axis 3, for a field or a strain along it, and linearity is tested only there. Coordinations are Hoppe's effective ones.", "known_errors": ["Mean errors of r²SCAN+rVV10 against measurements at room temperature, with marks that were set beforehand: monoclinic and polar fluorites' static permittivity, 17% on 4 values (mark 25%); bulk yttria-stabilised zirconia's static permittivity, 21% on 4 values (mark 20%) and 44% on 1 change with doping, which misses; doped tetragonal and cubic films' static permittivity, 41% on 6 values (mark 25%), which misses; yttria-stabilised zirconia's optical permittivity, 9% on 1 value (mark 10%).", "For HfO2 and its alloys alone, the sizes were off by these amounts: static permittivity −31 to +145% (8 values).", "For ZrO2 and its alloys alone, the sizes were off by these amounts: static permittivity −11 to +27% (6 values); optical permittivity +9% (1 value).", "Laboratories differ by up to about half on these permittivities. Stiffnesses, piezoelectric constants, strained films and uncompensated vacancies weren't checked against measurements.", "Against denser k-meshes, in one or two doped cells, the semilocal permittivities, stiffnesses and e33 moved by 0.2% at most, and the shears' e by under 2%, but the one k-point splits tetragonal HfO2's two equal principal values by up to 6%.", "In 16 polar cells VASP, along our DFT code's patterns of shifts, differed on average by 2.9% in the ions' part of ε33, 3.7% in e33 and 0.6% in C33.", "In 3 doped hafnias, the standard deviation between two or three quasi-random arrangements was 0 to 2% in the monoclinic phase's mean static permittivity, 1 to 5% in the polar one's, 18 to 39% in the tetragonal one's and 7 to 43% in e33.", "In 5 doped zirconias, the standard deviation between two or three quasi-random arrangements was 0 to 1% in the monoclinic phase's mean static permittivity, 1 to 10% in the polar one's, 2 to 7% in the tetragonal one's and 3 to 32% in e33."], "doubts": ["Some of these results are doubtful; see the notes after them."], "phases": {"polar orthorhombic (Pca2₁)": {"mean_static_permittivity": {"r²SCAN+rVV10": 23.9, "r²SCAN": 25.4, "PBEsol": 25.6, "LDA": 23.7}, "static_permittivity_normal_to_the_film": {"r²SCAN+rVV10": 24.6, "r²SCAN": 26.6, "PBEsol": 25.9, "LDA": 23.6}, "static_permittivity_11_22_33": {"r²SCAN+rVV10": [20.8, 26.3, 24.6], "r²SCAN": [21.1, 28.4, 26.6], "PBEsol": [22.2, 28.6, 25.9], "LDA": [21.2, 26.2, 23.6]}, "mean_optical_permittivity": {"r²SCAN+rVV10": 4.69, "r²SCAN": 4.66, "PBEsol": 5.09, "LDA": 5.13}, "e33_C_per_m2": {"r²SCAN+rVV10": -2.09, "r²SCAN": -2.34, "PBEsol": -2.05, "LDA": -2.03}, "e31_C_per_m2": {"r²SCAN+rVV10": -3.14, "r²SCAN": -4.18, "PBEsol": -3.11, "LDA": -2.33}, "e32_C_per_m2": {"r²SCAN+rVV10": -2.05, "r²SCAN": -2.38, "PBEsol": -2.04, "LDA": -1.81}, "e15_C_per_m2": {"r²SCAN+rVV10": -0.63, "r²SCAN": -0.81, "PBEsol": -0.65, "LDA": -0.47}, "e24_C_per_m2": {"r²SCAN+rVV10": 0.32, "r²SCAN": 0.2, "PBEsol": 0.35, "LDA": 0.45}, "d33f_pm_per_V": {"r²SCAN+rVV10": -6.07, "r²SCAN": -7.08, "PBEsol": -6.26, "LDA": -5.91}, "C11_C22_C33_GPa": {"r²SCAN+rVV10": [246, 351, 347], "r²SCAN": [159, 338, 337], "PBEsol": [236, 335, 331], "LDA": [309, 359, 345]}, "C23_C13_C12_GPa": {"r²SCAN+rVV10": [102, 64, 69], "r²SCAN": [93, 30, 35], "PBEsol": [99, 66, 68], "LDA": [110, 92, 99]}, "C44_C55_C66_GPa": {"r²SCAN+rVV10": [87, 69, 104], "r²SCAN": [84, 54, 96], "PBEsol": [81, 63, 97], "LDA": [88, 78, 110]}, "gap_eV": {"r²SCAN+rVV10": 4.27, "r²SCAN": 4.34, "PBEsol": 3.75, "LDA": 3.7, "HSE06": 5.36}, "lattice_constants_A": {"r²SCAN+rVV10": [5.358, 5.119, 5.015], "r²SCAN": [5.375, 5.134, 5.036], "PBEsol": [5.354, 5.121, 5.011], "LDA": [5.306, 5.078, 4.96]}, "what_explains_them_in_r²SCAN+rVV10": {"angles_deg": [90.1, 90.0, 90.0], "volume_per_cation_site_A3": 34.39, "density_g_per_cm3": 10.077, "by_element": {"Ba": {"coordination": 7.0, "bond_A": 2.611, "bader_charge_e": 1.53, "mean_born_charge_e": 2.84, "shift_against_O_pm_per_MV_per_cm": 0.54, "shift_against_O_pm_per_percent_of_strain": -2.15}, "Hf": {"coordination": 6.5, "bond_A": 2.139, "bader_charge_e": 2.73, "mean_born_charge_e": 5.18, "shift_against_O_pm_per_MV_per_cm": 0.86, "shift_against_O_pm_per_percent_of_strain": -1.39}, "O": {"coordination": 3.3, "bond_A": 2.14, "bader_charge_e": -1.37, "mean_born_charge_e": -2.59}}, "mean_stress_in_the_plane_GPa": 8.0, "anions'_mean_polar_shift_A": 0.264, "vacancies'_and_guest_anions'_sites": [{"what": "anion vacancy", "bonded_sites": ["Ba", "Hf", "Hf"], "nearest_dopant_A": 2.1}], "effective_polar_frequency_per_cm": 279, "ions'_part_of_the_permittivity_33": {"linear": 20.0, "between fields of ±1 MV/cm": 20.0}, "with_the_ions_clamped": {"e33_C_per_m2": 0.54, "C33_GPa": 421}, "ions'_part_of_e33_C_per_m2": {"linear": -2.63, "between strains of ±0.5%": -2.64}}}, "tetragonal (P4₂/nmc)": {"orientation": "It has its fourfold axis in the film's plane.", "mean_static_permittivity": {"r²SCAN+rVV10": 36.1, "PBEsol": 38.7, "LDA": 33.8}, "static_permittivity_normal_to_the_film": {"r²SCAN+rVV10": 33.2, "PBEsol": 35.4, "LDA": 33.7}, "static_permittivity's_principal_values": {"r²SCAN+rVV10": [23.9, 30.7, 53.7], "PBEsol": [25.3, 32.3, 58.7], "LDA": [24.4, 29.8, 47.1]}, "mean_optical_permittivity": {"r²SCAN+rVV10": 4.66, "PBEsol": 5.05, "LDA": 5.09}, "gap_eV": {"r²SCAN+rVV10": 4.58, "PBEsol": 4.03, "LDA": 4.01, "HSE06": 5.73}, "lattice_constants_A": {"r²SCAN+rVV10": [5.358, 5.119, 5.043], "PBEsol": [5.354, 5.121, 5.041], "LDA": [5.306, 5.078, 4.993]}, "share_of_Hf_and_Zr_with_eight_bonds_of_those_that_vacancies_allow": {"r²SCAN+rVV10": 0.18, "PBEsol": 0.15, "LDA": 0.18}, "no_value": {"r²SCAN": "It distorted past our own limits for counting it as that phase. It ended 0.40 Å rms from the pure tetragonal phase, with 4 atoms over 0.7 Å from its sites, and 40% of the way to the polar phase."}, "what_explains_them_in_r²SCAN+rVV10": {"angles_deg": [90.5, 89.2, 90.0], "volume_per_cation_site_A3": 34.58, "density_g_per_cm3": 10.022, "by_element": {"Ba": {"coordination": 7.8, "bond_A": 2.645, "bader_charge_e": 1.55, "mean_born_charge_e": 2.82, "shift_against_O_pm_per_MV_per_cm": 1.43}, "Hf": {"coordination": 6.2, "bond_A": 2.124, "bader_charge_e": 2.73, "mean_born_charge_e": 5.19, "shift_against_O_pm_per_MV_per_cm": 1.25}, "O": {"coordination": 3.1, "bond_A": 2.129, "bader_charge_e": -1.37, "mean_born_charge_e": -2.6}}, "mean_stress_in_the_plane_GPa": 5.7, "anions'_mean_tetragonal_shift_along_a_b_c_A": [0.28, 0.03, 0.07], "vacancies'_and_guest_anions'_sites": [{"what": "anion vacancy", "bonded_sites": ["Ba", "Hf", "Hf", "Hf"], "nearest_dopant_A": 2.4}], "effective_polar_frequency_per_cm": 217, "ions'_part_of_the_permittivity_33": {"linear": 28.5, "between fields of ±1 MV/cm": 28.8}}}, "monoclinic (P2₁/c)": {"orientation": "It has its long axis (when stress-free) in the film's plane and its twofold axis in the film's plane.", "mean_static_permittivity": {"r²SCAN+rVV10": 17.5, "r²SCAN": 18.0, "PBEsol": 18.5, "LDA": 17.6}, "static_permittivity_normal_to_the_film": {"r²SCAN+rVV10": 19.6, "r²SCAN": 20.1, "PBEsol": 20.8, "LDA": 19.8}, "static_permittivity's_principal_values": {"r²SCAN+rVV10": [14.8, 18.0, 19.7], "r²SCAN": [15.3, 18.5, 20.2], "PBEsol": [15.7, 18.9, 20.8], "LDA": [14.8, 18.0, 19.9]}, "mean_optical_permittivity": {"r²SCAN+rVV10": 4.54, "r²SCAN": 4.52, "PBEsol": 4.92, "LDA": 4.95}, "gap_eV": {"r²SCAN+rVV10": 4.55, "r²SCAN": 4.58, "PBEsol": 3.97, "LDA": 3.92, "HSE06": 5.63}, "lattice_constants_A": {"r²SCAN+rVV10": [5.358, 5.119, 5.126], "r²SCAN": [5.375, 5.134, 5.142], "PBEsol": [5.354, 5.121, 5.129], "LDA": [5.306, 5.078, 5.085]}, "what_explains_them_in_r²SCAN+rVV10": {"angles_deg": [90.2, 99.5, 90.0], "volume_per_cation_site_A3": 34.67, "density_g_per_cm3": 9.995, "by_element": {"Ba": {"coordination": 5.7, "bond_A": 2.526, "bader_charge_e": 1.54, "mean_born_charge_e": 2.9, "shift_against_O_pm_per_MV_per_cm": 0.75}, "Hf": {"coordination": 6.6, "bond_A": 2.121, "bader_charge_e": 2.72, "mean_born_charge_e": 5.12, "shift_against_O_pm_per_MV_per_cm": 0.57}, "O": {"coordination": 3.3, "bond_A": 2.124, "bader_charge_e": -1.36, "mean_born_charge_e": -2.57}}, "mean_stress_in_the_plane_GPa": -0.8, "vacancies'_and_guest_anions'_sites": [{"what": "anion vacancy", "bonded_sites": ["Ba", "Hf", "Hf"], "nearest_dopant_A": 2.1}], "effective_polar_frequency_per_cm": 338, "ions'_part_of_the_permittivity_33": {"linear": 14.9, "between fields of ±1 MV/cm": 14.9}}}}, "changes": {"from": "HfO2 with Ba on 3.12% of the cation sites and compensating vacancies on 1.56% of the O sites, as a (001) film at 0% biaxial strain", "the polar phase's static permittivity normal to the film": {"r²SCAN+rVV10": 2.4, "r²SCAN": 3.6, "PBEsol": 2.7, "LDA": 1.7, "methods_agree_on_the_sign": "yes"}, "the polar phase's e33, in C/m²": {"r²SCAN+rVV10": -0.68, "r²SCAN": -1.05, "PBEsol": -0.7, "LDA": -0.52, "methods_agree_on_the_sign": "yes"}, "the polar phase's d33 with its plane clamped, in pm/V": {"r²SCAN+rVV10": -2.36, "r²SCAN": -3.71, "PBEsol": -2.56, "LDA": -1.89, "methods_agree_on_the_sign": "yes"}, "the tetragonal phase's static permittivity normal to the film, with its fourfold axis in the film's plane": {"r²SCAN+rVV10": 0.6, "PBEsol": 0.6, "LDA": 1.2, "methods_agree_on_the_sign": "yes", "note": "In at least one method the other case's tetragonal cell is far from its pure phase."}}, "r²SCAN+rVV10_structure_of_the_polar_phase": {"cell_A": [[10.716, 0.0, 0.0], [0.0, 10.239, 0.0], [-0.007, -0.023, 10.031]], "fractional_positions": {"Ba": "0.0089 0.0281 0.0152", "Hf": "0.9810 0.9903 0.4990; 0.0132 0.7603 0.7551; 0.0144 0.7531 0.2466; 0.9803 0.4864 0.9952; 0.9805 0.4990 0.5038; 0.0153 0.2601 0.7409; 0.0089 0.2684 0.2724; 0.7685 0.9902 0.7491; 0.7621 0.9891 0.2499; 0.7391 0.7600 0.0021; 0.7332 0.7589 0.5004; 0.7636 0.4906 0.7502; 0.7636 0.4926 0.2482; 0.7263 0.2550 0.9975; 0.7277 0.2533 0.4979; 0.4852 0.9873 0.9992; 0.4811 0.9884 0.5013; 0.5183 0.7563 0.7510; 0.5152 0.7559 0.2502; 0.4881 0.4947 0.9987; 0.4830 0.4923 0.4973; 0.5153 0.2555 0.7472; 0.5127 0.2551 0.2499; 0.2646 0.9854 0.7536; 0.2651 0.9866 0.2546; 0.2374 0.7509 0.9968; 0.2292 0.7564 0.5004; 0.2667 0.4940 0.7449; 0.2638 0.4895 0.2476; 0.2526 0.2628 0.9886; 0.2349 0.2538 0.4978", "O": "0.8610 0.8522 0.8705; 0.8860 0.8564 0.6248; 0.8608 0.8594 0.3796; 0.8754 0.8395 0.1337; 0.9314 0.5879 0.8218; 0.8148 0.5929 0.5729; 0.9293 0.5889 0.3239; 0.8143 0.5828 0.0691; 0.8593 0.3538 0.8758; 0.8865 0.3614 0.6248; 0.8596 0.3568 0.3777; 0.8938 0.3487 0.1264; 0.9238 0.0990 0.7891; 0.8104 0.0862 0.5571; 0.9336 0.0894 0.3093; 0.7932 0.0954 0.0784; 0.6138 0.8916 0.8775; 0.6349 0.8903 0.6260; 0.6095 0.8894 0.3765; 0.6338 0.8907 0.1265; 0.6805 0.6551 0.8222; 0.5654 0.6565 0.5711; 0.6810 0.6554 0.3224; 0.5679 0.6570 0.0737; 0.6104 0.3915 0.8734; 0.6365 0.3892 0.6249; 0.6095 0.3905 0.3747; 0.6373 0.3889 0.1258; 0.6756 0.1550 0.8204; 0.5631 0.1553 0.5713; 0.6756 0.1562 0.3219; 0.5518 0.1596 0.0695; 0.3689 0.8540 0.8780; 0.3846 0.8572 0.6288; 0.3613 0.8532 0.3786; 0.3917 0.8602 0.1278; 0.4315 0.5933 0.8230; 0.3170 0.5922 0.5711; 0.4293 0.5877 0.3184; 0.3164 0.5841 0.0709; 0.3678 0.3602 0.8675; 0.3884 0.3565 0.6197; 0.3587 0.3549 0.3700; 0.3902 0.3579 0.1202; 0.4239 0.0950 0.8272; 0.3138 0.0901 0.5741; 0.4278 0.0897 0.3237; 0.2929 0.0880 0.0730; 0.1286 0.8780 0.8707; 0.1324 0.8951 0.6241; 0.1090 0.8886 0.3762; 0.1518 0.8645 0.1376; 0.1789 0.6484 0.8229; 0.0658 0.6586 0.5767; 0.1808 0.6506 0.3285; 0.0700 0.6399 0.0777; 0.1154 0.3868 0.8793; 0.1403 0.3895 0.6259; 0.1115 0.3979 0.3800; 0.1382 0.3513 0.1290; 0.1733 0.1511 0.8303; 0.0631 0.1641 0.5599; 0.1752 0.1537 0.3198"}}, "notes_on_the_results": {"doubts": ["In every method the tetragonal cell has distorted with the cell's own period, and only 15 to 18% of the Hf and Zr that could have eight bonds keep them. That can halve its permittivity."]}, "run_times": ["one phase's search with PET-MAD, and its r²SCAN+rVV10 relaxations in our DFT code, 3 runs (95 atoms): 402 to 1,576 s each on 4 vCPUs (AMD EPYC).", "one phase's search with PET-MAD, and its r²SCAN+rVV10 relaxations in our DFT code, 3 runs (95 atoms): 606 to 2,092 s each on 8 vCPUs (AMD EPYC).", "one phase's r²SCAN+rVV10 relaxations in our DFT code as a clamped film, with starts and steps from PET-MAD, 3 runs (95 atoms): 145 to 226 s each on 8 vCPUs (AMD EPYC, Intel Xeon).", "r²SCAN+rVV10 relaxations and responses to fields and strains, for 3 phases, in our DFT code (95 atoms): 3,507 s on 16 vCPUs (AMD EPYC 9R45).", "the phases relaxed again in r²SCAN, in our DFT code, with steps from PET-MAD (95 atoms): 321 s on 8 vCPUs (Intel Xeon).", "r²SCAN relaxations and responses to fields and strains, for 2 phases, in our DFT code (95 atoms): 1,424 s on 16 vCPUs (AMD EPYC).", "the phases relaxed again in PBEsol, in our DFT code, with steps from PET-MAD (95 atoms): 220 s on 8 vCPUs (Intel Xeon).", "PBEsol relaxations and responses to fields and strains, for 3 phases, in our DFT code (95 atoms): 2,598 s on 16 vCPUs (AMD EPYC 9755).", "the phases relaxed again in LDA, in our DFT code, with steps from PET-MAD (95 atoms): 742 s on 8 vCPUs (Intel Xeon).", "LDA relaxations and responses to fields and strains, for 3 phases, in our DFT code (95 atoms): 1,789 s on 16 vCPUs (Intel Xeon).", "HSE06 single points in our DFT code, with a search for lower electronic states (95 atoms): 1,523 s on 16 vCPUs (Intel Xeon)."]}